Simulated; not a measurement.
{"formula": "Rb4I3Cl", "space_group": "Cmmm", "property": "electric field gradients and quadrupole couplings", "method": {"name": "r²SCAN+rVV10", "program": "dft", "known_error": "In our tests on 74 crystals, 83 quadrupole couplings of various elements lay typically 10% from the measured ones, and within 25% four times in five, though small ones can be far off."}, "notes": ["The gradients are for atoms at rest. Vzz is the tensor's principal value of largest size. A coupling is the size of eQVzz/h, for the isotope's tabulated quadrupole moment Q (Stone, IAEA, INDC(NDS)-0833, 2021). A site's number counts its element's sites in the structure's order.", "Spin–orbit coupling is left out, which can move the gradients at and beside I. In our tests it moved some heavy elements' by next to nothing, and Bi's in Bi₂Se₃ by over half.", "The remaining notes are on the crystal's structure and ground state.", "The gap of a halide in r²SCAN+rVV10 is typically 25 to 35% too narrow, by our tests.", "With spin–orbit coupling a gap in r²SCAN+rVV10 is usually too narrow, so it needn't be nearer the real one than the gap without."], "caution": "Some of these results are doubtful; see the notes after them.", "structure": {"cell": {"a": 10.093, "b": 14.25, "c": 5.033}, "sites": [["Rb", "4g", 0.2308, 0, 0], ["Rb", "4j", 0, 0.239, 0.5], ["I", "2c", 0.5, 0, 0.5], ["I", "4e", 0.25, 0.25, 0], ["Cl", "2d", 0, 0, 0.5]], "relaxed_in": "r²SCAN+rVV10", "starting_structure": "a calculated one from the Alexandria database"}, "values": {"sites": {"Rb1": {"Vzz_1e21_V_per_m2": -0.71, "asymmetry": 0.47, "isotope": "87Rb", "quadrupole_coupling_size_MHz": 2.29, "highest_NQR_line_MHz": 1.19}, "Rb2": {"Vzz_1e21_V_per_m2": 0.66, "asymmetry": 0.23, "isotope": "87Rb", "quadrupole_coupling_size_MHz": 2.12, "highest_NQR_line_MHz": 1.07}, "I1": {"Vzz_1e21_V_per_m2": -2.13, "asymmetry": 0.99, "isotope": "127I", "quadrupole_coupling_size_MHz": 35.4, "highest_NQR_line_MHz": 9.38}, "I2": {"Vzz_1e21_V_per_m2": 2.78, "asymmetry": 0.87, "isotope": "127I", "quadrupole_coupling_size_MHz": 46.2, "highest_NQR_line_MHz": 12.5}, "Cl": {"Vzz_1e21_V_per_m2": 0.53, "asymmetry": 0.79, "Vzz_axis": "along c", "isotope": "35Cl", "quadrupole_coupling_size_MHz": 1.04, "highest_NQR_line_MHz": 0.573}}}, "ground_state": {"method": "r²SCAN+rVV10", "program": "dft", "energy_above_hull_meV_per_atom": 20, "magnetic_order": "none"}, "notes_on_the_results": {"notes": ["By Löwdin's projections, Cl's p orbital along the axis of Vzz holds 1.94 electrons, and the two across it 1.94 each on average. These counts move charge from anions to cations, so they compare only between sites with like neighbours, and to about 0.03 electron. In our tests an imbalance of under 0.2 electron followed the gradient poorly.", "Where the asymmetry is near 1, Vzz's sign and axis say little."]}, "run_times": {"this_property": ["r²SCAN+rVV10 single point with electric field gradients (8 atoms, 120 k-points): 22 s on 4 vCPUs (Intel Xeon).", "r²SCAN+rVV10 single point (8 atoms, 120 k-points): 21 s on 4 vCPUs (Intel Xeon).", "Together these used 2.9 vCPU-minutes."]}}